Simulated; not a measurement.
{"material": "amorphous SiO₂/largely crystalline HfO₂ with an oxide layer of 75% Ga and 25% C", "family": "dipole layers between amorphous silica and largely crystalline hafnia", "design": {"dopant": "C", "codopant": "Ga", "share": 75}, "added_cations_1e14_per_cm2": {"C": 1.81, "Ga": 5.44}, "method": "Learned potentials made this structure. NEP89 quenched the two films, and PET-MAD relaxed them, and then, with every mass set to 25 u, melted the middle of the stack at 5000 K, held it at 3200 K for 4.5 ps, cooled it to 1400 K in 9 ps and then to 100 K, and relaxed it. r²SCAN at 500 eV (PAW, Γ point, dipole correction) then relaxed it for up to 12 steps, towards 0.12 eV/Å. Atoms tagged 0 stayed where the potentials put them, and those tagged 2 moved as one body. The undoped stacks' and crystalline oxides' values were calculated beforehand in the DFT code, with the same PAW files. A threshold shift is the vacuum step of a blank, which is the same stack with a layer of HfO₂, less this stack's. In trials with C alone, no chain of bonds joined the silica to the hafnia in 12 of 16 cells. The shift of such a cell is that of two separate faces with the oxide between them, and not of a bonded gate stack. About half of the carbon was free CO₂.", "check_against_measurements": "This method missed its check: for six elements, differences between mean shifts were 0.32 V off, where 0.25 was allowed and predicting no change gives 0.44. That supports a large change's direction, and not its size. The other quantities are unchecked. No measured shift was compared for C. No measured shift was compared for Ga.", "limits": "There is no silicon channel, gate metal or fixed charge, and the layer was put at the interface by hand. The potentials have no explicit long-range electrostatics. PET-MAD's energies favour large dipoles more than r²SCAN's do, so it probably exaggerates differences between layers. The slab's free faces can set its gap. The melt's height is fixed by an assumed volume for each oxide, which the added thickness mostly repeats.", "note": "This is one small glass. Its step scatters from glass to glass by 0.6 to 1.2 V, depending on the layer, so only the mean of many is a prediction. A state's shares are as the DFT code divides it among the atoms, and another division would give other shares.", "zero_of_the_shifts": "The blank only adds HfO₂ to HfO₂, which should shift nothing, yet its vacuum step lies 0.26 ± 0.05 V from that of the stack with no layer, for an unknown cause. So the zero of these shifts is unsure by about that much, and those from the blank were mostly more negative than the measured ones.", "threshold_shift_of_all_cells_V": {"mean": 0.051, "standard_error": 0.082, "cells": 126, "mean_from_the_stack_with_no_layer": 0.314}, "r2SCAN": {"vacuum_step_hafnia_less_silica_eV": -1.186, "slab_gap_eV": 4.058, "highest_filled_state_shares": {"Si": 0.01, "O": 0.93, "Hf": 0.05, "Ga": 0.01, "C": 0.0}, "lowest_empty_state_shares": {"Si": 0.04, "O": 0.56, "Hf": 0.17, "Ga": 0.23, "C": 0.01}, "threshold_shift_V": -0.897, "largest_force_left_eV_per_angstrom": 0.094, "dopants": {"C": {"effective_coordination_number": 2.0, "oxygen_bond_angstrom": 1.161, "share_of_its_oxygens_on_Si": 0.0, "share_of_its_oxygens_on_Hf": 0.0}, "Ga": {"effective_coordination_number": 3.86, "oxygen_bond_angstrom": 1.867, "share_of_its_oxygens_on_Si": 0.33, "share_of_its_oxygens_on_Hf": 0.67}}, "Si_O_Si_bridges": 43, "oxygens_on_one_Si": 10, "O_O_bonds": 0}, "structure_from_the_learned_potentials": {"cell_angstrom": [10.5, 10.5, 29.0], "elements": "Si Si Si O O Si O Si O O O O O Si O Si O Si O O O Si O O Si O O O O O Si Si Si O Si Si O Si O O O O Si O Si O O O O O Si Si O O O Si Si O O O Si O O Si O O O O O O O O Hf O O O Hf O O O O O O O O O O O Hf Hf O O O O Hf O Hf Hf Hf Hf Hf O O O O Hf O Hf O Hf Hf O O O O Hf O O Hf O Hf Hf Hf O O Hf Hf O Hf Hf O O O O Hf O O O O O O O O O O Ga O O C O O O O Ga Ga O O C O O Ga Ga O Ga O", "tags": "100000100111101010100010000011111100110000011010001111111110111101101000122212212212222111111221112121211212122211211122211221112212212111221221111111111111111111111", "positions_angstrom": [[3.958, 6.843, 12.016], [4.351, 6.326, 8.818], [2.448, 8.462, 7.969], [2.838, 4.144, 6.129], [7.627, 9.33, 5.271], [5.653, 1.527, 7.718], [5.321, 0.609, 8.961], [7.677, 0.293, 5.965], [6.146, 0.677, 6.399], [0.452, 4.809, 12.85], [4.501, 9.414, 10.72], [4.136, 6.515, 10.432], [4.71, 8.144, 12.792], [7.079, 5.138, 6.071], [9.064, 10.17, 11.918], [1.261, 4.443, 6.378], [1.246, 2.584, 9.969], [0.442, 7.311, 6.319], [1.759, 1.353, 12.448], [1.574, 8.473, 6.585], [0.241, 3.421, 5.577], [9.214, 2.897, 5.894], [8.564, 5.605, 12.282], [8.537, 1.519, 5.234], [8.112, 7.9, 5.901], [5.745, 7.101, 8.659], [7.882, 7.853, 7.522], [10.353, 6.924, 7.77], [9.852, 4.099, 10.56], [9.452, 9.01, 9.472], [10.462, 7.757, 9.221], [9.639, 10.343, 10.407], [8.648, 6.782, 11.228], [1.737, 5.205, 10.224], [7.291, 6.694, 8.511], [4.309, 4.074, 6.807], [6.458, 10.159, 12.366], [7.835, 9.354, 12.571], [3.362, 9.729, 8.317], [4.557, 2.524, 7.119], [8.149, 4.062, 5.509], [8.451, 0.153, 7.383], [8.473, 1.536, 8.252], [10.271, 7.054, 10.797], [4.041, 10.427, 9.578], [7.405, 5.312, 7.663], [1.471, 8.289, 9.254], [3.285, 7.091, 7.883], [7.002, 2.208, 8.321], [9.685, 7.836, 5.467], [4.923, 9.68, 12.256], [9.563, 4.29, 12.204], [8.179, 6.42, 9.763], [2.416, 7.178, 12.346], [8.783, 3.218, 13.156], [7.071, 8.149, 15.219], [2.615, 0.719, 13.684], [8.946, 1.13, 9.733], [0.713, 0.09, 10.491], [4.376, 4.826, 8.242], [1.692, 1.317, 10.832], [4.502, 5.552, 12.833], [2.342, 1.679, 14.937], [0.776, 4.079, 9.617], [0.984, 4.418, 7.998], [3.146, 1.034, 10.253], [4.086, 0.325, 13.033], [9.368, 2.627, 7.492], [8.0, 8.907, 14.103], [7.318, 6.586, 5.336], [1.026, 5.926, 5.741], [5.529, 4.662, 5.881], [1.093, 9.91, 19.576], [3.888, 6.396, 21.943], [6.375, 1.15, 23.702], [3.888, 9.896, 21.945], [6.46, 3.024, 19.598], [6.418, 6.397, 21.745], [1.171, 6.392, 21.766], [5.18, 4.732, 20.088], [6.374, 4.648, 23.699], [3.576, 1.143, 23.763], [5.772, 1.149, 20.013], [8.815, 8.144, 23.765], [1.13, 4.643, 23.722], [6.375, 8.153, 23.695], [9.145, 2.89, 21.951], [4.41, 1.156, 16.267], [6.687, 9.829, 19.619], [3.88, 8.197, 18.402], [5.276, 8.201, 20.127], [0.116, 4.632, 19.972], [6.109, 3.65, 14.829], [6.417, 9.903, 21.741], [2.427, 6.394, 23.346], [5.541, 9.569, 18.026], [6.441, 6.468, 19.665], [4.962, 5.553, 14.738], [10.262, 1.141, 22.246], [8.924, 1.406, 17.276], [7.668, 9.895, 23.33], [2.814, 9.068, 19.712], [1.172, 9.895, 21.765], [8.659, 3.63, 16.342], [2.805, 3.605, 19.164], [2.427, 2.892, 23.345], [2.576, 6.445, 18.734], [10.26, 4.641, 22.248], [7.783, 7.974, 19.501], [7.668, 6.394, 23.332], [2.427, 9.894, 23.346], [9.144, 9.892, 21.949], [0.047, 8.076, 20.058], [0.541, 6.967, 15.18], [6.42, 2.893, 21.743], [1.15, 2.692, 19.535], [1.133, 4.962, 16.181], [10.42, 0.783, 16.186], [7.668, 2.891, 23.332], [3.575, 8.144, 23.762], [5.006, 4.646, 22.226], [3.929, 4.835, 18.223], [9.249, 8.277, 18.075], [1.172, 2.888, 21.763], [3.89, 2.895, 21.947], [9.262, 4.429, 18.162], [1.833, 0.426, 16.471], [3.102, 9.202, 16.833], [5.005, 8.148, 22.224], [5.008, 1.146, 22.226], [2.297, 9.761, 14.443], [1.131, 8.145, 23.723], [8.814, 4.641, 23.763], [7.671, 4.955, 19.281], [10.261, 8.144, 22.248], [8.196, 2.567, 18.845], [0.045, 1.077, 20.203], [7.965, 8.176, 16.559], [1.132, 1.145, 23.723], [8.818, 1.14, 23.764], [0.447, 9.281, 17.773], [9.145, 6.393, 21.953], [3.574, 4.645, 23.761], [6.61, 6.648, 14.866], [9.976, 6.349, 18.081], [0.909, 6.389, 19.631], [7.747, 7.994, 11.702], [5.018, 2.807, 11.239], [5.728, 3.654, 10.905], [3.692, 6.902, 15.313], [5.657, 9.085, 15.314], [5.468, 3.342, 17.925], [3.987, 4.396, 16.194], [1.246, 6.003, 11.752], [5.054, 2.825, 16.178], [5.181, 6.53, 18.082], [7.27, 1.16, 16.192], [0.852, 5.966, 15.67], [8.364, 10.288, 18.495], [6.448, 4.499, 10.569], [7.91, 3.43, 14.724], [5.825, 0.06, 16.484], [0.014, 2.884, 17.95], [3.649, 8.657, 15.117], [1.926, 1.003, 18.427]]}, "structure_after_r2SCAN": {"cell_angstrom": [10.5, 10.5, 29.0], "elements": "Si Si Si O O Si O Si O O O O O Si O Si O Si O O O Si O O Si O O O O O Si Si Si O Si Si O Si O O O O Si O Si O O O O O Si Si O O O Si Si O O O Si O O Si O O O O O O O O Hf O O O Hf O O O O O O O O O O O Hf Hf O O O O Hf O Hf Hf Hf Hf Hf O O O O Hf O Hf O Hf Hf O O O O Hf O O Hf O Hf Hf Hf O O Hf Hf O Hf Hf O O O O Hf O O O O O O O O O O Ga O O C O O O O Ga Ga O O C O O Ga Ga O Ga O", "tags": "100000100111101010100010000011111100110000011010001111111110111101101000122212212212222111111221112121211212122211211122211221112212212111221221111111111111111111111", "positions_angstrom": [[4.108, 6.848, 12.036], [4.351, 6.326, 8.818], [2.448, 8.462, 7.969], [2.838, 4.144, 6.129], [7.627, 9.33, 5.271], [5.653, 1.527, 7.718], [5.41, 0.532, 8.912], [7.677, 0.293, 5.965], [6.146, 0.677, 6.399], [0.541, 4.844, 12.814], [4.702, 9.347, 10.645], [4.178, 6.522, 10.442], [4.835, 8.21, 12.794], [7.079, 5.138, 6.071], [9.305, 10.159, 11.834], [1.261, 4.443, 6.378], [1.51, 2.659, 9.978], [0.442, 7.311, 6.319], [1.916, 1.275, 12.4], [1.574, 8.473, 6.585], [0.241, 3.421, 5.577], [9.214, 2.897, 5.894], [8.608, 5.461, 12.224], [8.537, 1.519, 5.234], [8.112, 7.9, 5.901], [5.745, 7.101, 8.659], [7.882, 7.853, 7.522], [10.353, 6.924, 7.77], [9.983, 4.029, 10.54], [9.536, 9.026, 9.419], [10.495, 7.732, 9.22], [9.782, 10.371, 10.31], [8.714, 6.686, 11.231], [1.81, 5.276, 10.167], [7.291, 6.694, 8.511], [4.309, 4.074, 6.807], [6.709, 10.114, 12.302], [8.111, 9.349, 12.525], [3.362, 9.729, 8.317], [4.557, 2.524, 7.119], [8.149, 4.062, 5.509], [8.451, 0.153, 7.383], [8.473, 1.536, 8.252], [10.31, 7.005, 10.767], [4.141, 10.363, 9.55], [7.405, 5.312, 7.663], [1.506, 8.255, 9.27], [3.285, 7.091, 7.883], [7.002, 2.208, 8.321], [9.685, 7.836, 5.467], [5.167, 9.686, 12.154], [9.688, 4.208, 12.189], [8.162, 6.423, 9.774], [2.568, 7.107, 12.426], [9.023, 3.059, 13.106], [7.574, 8.235, 15.174], [2.941, 0.765, 13.562], [8.997, 1.142, 9.713], [0.848, 0.175, 10.307], [4.376, 4.826, 8.242], [1.856, 1.33, 10.787], [4.825, 5.628, 12.811], [2.861, 1.79, 14.778], [0.885, 4.093, 9.614], [0.984, 4.418, 7.998], [3.319, 1.004, 10.256], [4.372, 0.394, 12.848], [9.368, 2.627, 7.492], [8.46, 9.021, 14.047], [7.318, 6.586, 5.336], [1.026, 5.926, 5.741], [5.529, 4.662, 5.881], [1.838, 10.13, 19.42], [4.672, 6.634, 21.766], [7.159, 1.388, 23.525], [4.672, 10.133, 21.768], [7.194, 3.26, 19.416], [7.201, 6.634, 21.568], [1.954, 6.63, 21.589], [5.939, 4.973, 19.928], [7.158, 4.885, 23.523], [4.36, 1.38, 23.586], [6.521, 1.384, 19.836], [9.599, 8.382, 23.589], [1.914, 4.88, 23.546], [7.159, 8.39, 23.518], [9.928, 3.127, 21.774], [4.953, 1.288, 16.148], [7.4, 10.07, 19.424], [4.62, 8.418, 18.23], [6.033, 8.442, 19.937], [0.828, 4.864, 19.774], [6.49, 3.742, 14.77], [7.201, 10.141, 21.564], [3.211, 6.631, 23.169], [6.245, 9.831, 17.836], [7.2, 6.71, 19.482], [5.446, 5.646, 14.676], [11.046, 1.379, 22.069], [9.597, 1.676, 17.08], [8.452, 10.132, 23.153], [3.564, 9.304, 19.534], [1.956, 10.132, 21.588], [9.195, 3.719, 16.188], [3.516, 3.808, 19.094], [3.21, 3.13, 23.168], [3.286, 6.668, 18.6], [11.043, 4.879, 22.071], [8.541, 8.225, 19.339], [8.452, 6.632, 23.156], [3.21, 10.131, 23.169], [9.928, 10.13, 21.772], [0.787, 8.306, 19.873], [0.863, 7.271, 14.92], [7.203, 3.13, 21.566], [1.826, 2.925, 19.347], [1.456, 5.18, 15.74], [11.032, 0.951, 16.046], [8.451, 3.128, 23.155], [4.359, 8.381, 23.585], [5.79, 4.884, 22.05], [4.616, 5.073, 18.176], [9.94, 8.503, 17.872], [1.956, 3.125, 21.587], [4.674, 3.132, 21.77], [9.947, 4.651, 17.873], [2.451, 0.549, 16.361], [3.752, 9.375, 16.694], [5.789, 8.385, 22.047], [5.791, 1.383, 22.049], [2.711, 9.83, 14.385], [1.915, 8.382, 23.546], [9.598, 4.878, 23.587], [8.367, 5.193, 18.98], [11.044, 8.381, 22.071], [8.951, 2.788, 18.725], [0.77, 1.299, 20.026], [8.532, 8.25, 16.469], [1.915, 1.383, 23.546], [9.601, 1.378, 23.588], [1.16, 9.513, 17.602], [9.929, 6.631, 21.777], [4.358, 4.883, 23.584], [7.078, 6.759, 14.787], [10.684, 6.585, 17.875], [1.597, 6.611, 19.434], [7.916, 7.934, 11.782], [5.143, 2.804, 11.603], [5.797, 3.6, 11.07], [4.191, 6.997, 15.299], [6.189, 9.2, 15.227], [6.128, 3.515, 17.777], [4.429, 4.574, 16.19], [1.363, 6.019, 11.729], [5.421, 2.999, 16.128], [5.9, 6.745, 17.928], [7.911, 1.406, 15.831], [1.176, 6.226, 15.318], [9.019, 10.52, 18.22], [6.459, 4.381, 10.526], [8.207, 3.089, 14.751], [6.431, 0.268, 16.241], [0.716, 3.117, 17.722], [4.126, 8.729, 14.971], [2.624, 1.228, 18.265]]}, "run_times": ["melt and quench of 2 cells with the learned potential PET-MAD, 64 runs (165 atoms): 2,053 to 5,381 s each on 4 vCPUs (AMD EPYC, Intel Xeon).", "r²SCAN relaxation, 126 runs (165 atoms): 139 to 1,157 s each on 16 vCPUs (AMD EPYC, Intel Xeon).", "HSE06 single point, 4 runs (165 atoms): 400 to 751 s each on 16 vCPUs (AMD EPYC, Intel Xeon)."]}